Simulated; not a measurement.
{"fragment": "SiCl3CH2CHCH2", "formula": "SiC3H5Cl3", "face": "NiSi₂(111)", "about": "Part of a network of reactions for the thermal atomic layer deposition of NiSi2 on itself. The slab was cut from the crystal at rev-vdW-DF2's lattice (a = 5.437 Å), and is 10.9 Å thick, with its lowest 50% of atoms held and Si outermost. In rev-vdW-DF2 it had the lowest surface energy of 18 endings of 9 low-index faces that aren't polar, each in its smallest cell, at chemical potentials midway between those of the film's equilibria with its two neighbouring solids. In rev-vdW-DF2's tests of this slab with Cl, CO and an adatom, a finer k-mesh than the energies' moved an energy of adsorption by up to 0.02 eV (2.5%), a wider cell (where the site was the same) by 0.009 eV (1.1%), and more held layers by 0.01 eV (1.2%), where the percentages are of those energies' mean size.", "method": "Plane-wave PAW DFT. rev-vdW-DF2 made the structures and vibrations, from starts that learned potentials proposed, and r²SCAN+rVV10, optB88-vdW and RPBE are single points on those structures. optB88-vdW is close kin to rev-vdW-DF2, so their agreement shows little, and RPBE has no dispersion, so it binds large fragments too weakly. A star marks what is adsorbed. Each fragment is alone in its cell on a clean face, where a film that grows is crowded and rough. Energies are electronic, with no zero-point energy unless they say so. The slab is Ni36Si72, with its lowest 54 atoms held, in a cell of 1.15 nm² by 30 Å, with a dipole correction. Its k-mesh is 2×2 shifted for structures and 3×3 shifted for energies, which are extrapolated from a Gaussian smearing of 0.2 eV. Each energy had a search for lower electronic states. rev-vdW-DF2's also tested for a magnet, and the other methods have spin only where it found one. Free molecules and solids were relaxed in rev-vdW-DF2 too, in cells and meshes of their own, and each method has one cutoff for them and the slab. Atoms count as bonded within 1.22 times the sum of their covalent radii plus 0.1 Å, and hollows of different stacking aren't told apart. Wavenumbers are with the slab held still, so by the reduced mass the stretch of a bond to one of its atoms is too low, by up to about half where that atom is much the lighter.", "search": "The learned potential PET-MAD relaxed 112 starts, which were made by bringing the free molecule down onto the face, so a form that lies behind a barrier isn't among them. It then tried 96 changes to the lowest. Another learned potential relaxed 144 more starts. DFT relaxed 5 of the proposed structures.", "known_errors": ["Against 9 binding energies of H, O and small molecules on Ru, Rh and Ir, derived from measurements, the mean absolute error was 0.33 eV (29% of the mean size) in rev-vdW-DF2, 0.49 (43%) in r²SCAN+rVV10, 0.33 (29%) in optB88-vdW and 0.29 (25%) in RPBE. In rev-vdW-DF2, all of them were too strong. RPBE's error is mostly that of NH₃ and two alkanes, which it binds too weakly or not at all. In rev-vdW-DF2, 7 differences between them of over 0.2 eV (0.61 on average) were 25% off, and 100% had the right sign. So rev-vdW-DF2 missed our pass mark (0.2 eV and 25%, with differences under 50% off and 85% right in sign). Trends between faces are barely tested. No measured case had a halogen, a precursor or a large ligand, or was on Mo or a compound.", "A random 75 early fragments were searched again, about three times as hard and from another seed. In rev-vdW-DF2 that found a state over 0.1 eV lower (3% of a mean formation energy) in 6 of them, by at most 0.8 eV. The larger ones among them had had about 50 to 65 starts on PET-MAD, where later ones have 112."], "adsorption_energy_eV": {"reaction": "SiCl3CH2CHCH2(g) → SiCl3CH2CHCH2*", "rev-vdW-DF2": -1.16, "r²SCAN+rVV10": -1.31, "optB88-vdW": -1.26, "RPBE": 0.02, "range": "1.33 eV, 142% of their mean size (0.15 eV without RPBE)", "signs": "too near zero to tell"}, "formation_energy_eV": {"reaction": "3 CH4(g) + SiH4(g) + 3 HCl(g) → SiCl3CH2CHCH2* + 7 H2(g)", "rev-vdW-DF2": -0.73, "r²SCAN+rVV10": -0.65, "optB88-vdW": -0.95, "RPBE": 1.15, "range": "2.10 eV, 241% of their mean size (0.30 eV without RPBE)", "signs": "differ, but only by RPBE's"}, "desorption": {"about": "Whole, by detailed balance with an ideal gas, assuming that every collision sticks with no barrier, on 15 sites a nm². It may react sooner. The adsorbate's atoms vibrate harmonically on a rigid slab, with imaginary modes and those under 50 cm⁻¹ raised to that, which understates the entropy of what is loosely bound.", "°C": [200, 300, 400], "rev-vdW-DF2_zero_point_change_on_adsorbing_eV": 0.03, "free_energy_of_adsorption_at_10_Pa_eV": {"rev-vdW-DF2": [0.34, 0.65, 0.95], "r²SCAN+rVV10": [0.19, 0.5, 0.8], "optB88-vdW": [0.25, 0.55, 0.86]}, "log10_rate_constant_per_s": {"rev-vdW-DF2": [7.4, 9.4, 10.8], "r²SCAN+rVV10": [5.8, 8.1, 9.7], "optB88-vdW": [6.4, 8.6, 10.1], "range": [1.6, 1.3, 1.1]}, "unbound_at_this_structure_or_too_weakly_bound_for_a_rate_in": ["RPBE"]}, "in_rev-vdW-DF2": {"bonded": "C to 1 Si (×2)", "bonds_to_the_slab_Å": {"C1–Si(s)": [1.95], "C4–Si(s)": [1.99]}, "own_bonds_Å": {"C1–C4": 1.58, "C4–C6": 1.54, "C6–Si9": 1.88, "Si9–Cl10": 2.06, "Si9–Cl11": 2.06, "Si9–Cl12": 2.06}, "bader_charge_e": -1.17, "bader_charges_e": {"C1": -0.61, "C4": -0.53, "C6": -0.71, "Si9": 2.79, "Cl10": -0.73, "Cl11": -0.74, "Cl12": -0.75}, "work_function_eV": {"clean": 4.74, "with_it": 4.71}, "largest_move_of_a_slab_atom_Å": 0.27, "wavenumbers_cm-1": "23 25 39 62 78 104 144 161 176 222 234 315 342 424 465 543 559 568 665 742 757 870 976 1031 1065 1128 1183 1199 1271 1369 1391 2895 2906 2932 2940 2961", "poses_and_their_eV_above_it_on_the_structures_mesh": [["C to 1 Si (×2)", 0.0], ["C to 1 Si (×2)", 0.06]], "structure_Å": "C1 0.00 0.00 1.78; H2 -0.36 0.75 2.50; H3 1.01 -0.30 2.11; C4 -0.95 -1.26 1.85; H5 -1.93 -0.91 2.21; C6 -0.36 -2.28 2.84; H7 0.12 -1.75 3.68; H8 0.44 -2.87 2.36; Si9 -1.55 -3.47 3.68; Cl10 -1.67 -3.03 5.68; Cl11 -0.94 -5.43 3.51; Cl12 -3.46 -3.32 2.91; Si(s) 0.35 0.86 0.07; Si(s) -1.38 -2.12 0.11"}, "run_times": ["a search for a fragment's poses with the learned potential PET-MAD (120 atoms): 1,495 s on 16 vCPUs (AMD EPYC).", "relaxations with a learned potential, and not DFT (120 atoms): 22 s on one shared H100.", "rev-vdW-DF2 relaxation of a slab, 6 runs (108 to 120 atoms): 33 to 368 s each on 16 vCPUs (AMD EPYC, Intel Xeon).", "rev-vdW-DF2 single point on a slab, with a search for lower electronic states, 3 runs (108 to 120 atoms): 26 to 423 s each on 16 vCPUs (AMD EPYC).", "r²SCAN+rVV10 single point on a slab, with a search for lower electronic states, 2 runs (108 to 120 atoms): 154 to 294 s each on 16 vCPUs (AMD EPYC).", "optB88-vdW single point on a slab, with a search for lower electronic states, 2 runs (108 to 120 atoms): 47 to 84 s each on 16 vCPUs (AMD EPYC).", "RPBE single point on a slab, with a search for lower electronic states, 2 runs (108 to 120 atoms): 34 to 68 s each on 16 vCPUs (AMD EPYC).", "rev-vdW-DF2 force constants of an adsorbate by finite differences in the DFT code, 2 runs (120 atoms): 597 to 720 s each on 16 vCPUs (AMD EPYC)."]}